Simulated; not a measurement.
{"formula": "CsRb6KO", "space_group": "P1", "property": "band gap", "method": {"name": "HSE06, without phonons or spin–orbit coupling", "program": "our DFT code", "known_error": "In our tests HSE06 closed several narrow gaps, of up to 0.3 eV, and an optical one of 0.75 eV. A zero can also be false where the real crystal has a lower symmetry."}, "notes": ["The calculation keeps the crystal's symmetry, so it could miss a gap that needs orbitals or charges to order, or atoms to pair."], "caution": "The crystal's structure or ground state is in some doubt; see the notes after the results.", "values": {"band_gap_eV": 0.0}, "structure": {"cell": {"a": 9.218, "b": 9.24, "c": 8.943, "alpha": 89.89, "beta": 89.81, "gamma": 59.39}, "sites": [["Cs", "1a", 0, 0, 0], ["Rb", "1a", 0.5429, 0.4874, 0.6825], ["Rb", "1a", 0.3367, 0.9078, 0.4552], ["Rb", "1a", 0.5616, 0.8768, 0.8391], ["Rb", "1a", 0.7514, 0.5156, 0.3081], ["Rb", "1a", 0.9808, 0.4864, 0.687], ["Rb", "1a", 0.7643, 0.907, 0.4594], ["K", "1a", 0.3132, 0.3894, 0.1632], ["O", "1a", 0.6559, 0.6975, 0.5737]], "relaxed_in": "r²SCAN", "starting_structure": "a calculated one from the Alexandria database"}, "ground_state": {"method": "r²SCAN", "program": "our DFT code", "energy_above_hull_meV_per_atom": 26, "band_gap_eV": 0.0, "magnetic_order": "none"}, "repeats": [{"of": "relaxation and ground state", "report": ["VASP relaxed CsRb₆KO again in r²SCAN, from our DFT code's structure but with its own starting spins, with VASP's own PAW files and energies of the elements. Our DFT code's values are in brackets.", "It has space group P1, with a = 9.325 Å (9.218 Å), b = 9.278 Å (9.240 Å), c = 8.715 Å (8.943 Å), α = 90.62° (89.89°), β = 90.11° (89.81°), γ = 60.43° (59.39°), and no atom shifted by more than 0.134 Å within the cell.", "Formation energy: −0.367 eV per atom (−0.361).", "Volume: 72.86 Å³ per atom (72.84).", "Gap in HSE06: 0.00 eV (0.00).", "Gap in r²SCAN: 0.00 eV (0.00).", "Net moment: 0.29 μB per formula unit (0.00).", "Largest site moment: 0.02 μB (0.00).", "Magnetism: undecided, since no order with opposed spins was tried. The results here are for parallel spins, which make it ferromagnetic, with a net moment of 0.29 μB per formula unit (μ₀M = 0.005 T). It lies between the atoms.", "This is the lowest state found from two collinear starts. On the structure to which parallel spins first relaxed, rougher runs with fewer k-points give the states these energies in meV per K: parallel, 0; no moments, +68. With each relaxed and with the full k-points, the best other state lies 59 meV per K higher. Most of the moment lies outside the spheres of the atoms that count as magnetic, so these energies aren't couplings between those atoms' spins, and aren't counted as such."], "run_times": {"this_calculation": ["The learned potential PET-OMat, finite-difference Hessian to precondition DFT's relaxation, 5 runs (9 atoms): 7 to 10 s each on 4 vCPUs (AMD EPYC), summing to 45 s."]}}], "notes_on_the_results": {"notes": ["The remaining notes are on the crystal's structure and ground state.", "The crystal's relaxation moved far from the starting structure."]}, "run_times": {"this_property": ["Our DFT code, HSE06 single point with band energies (9 atoms, 18 k-points, bands at 12 k-points): 30 s on 32 vCPUs (Intel Xeon)."]}}